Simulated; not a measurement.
{"step": "Co(CH2CHCH2)(CO)3* → Co(CH2CHCH2)(CO)2* + CO*", "covered_by": "I*, 9 in the cell, or 6.1 a nm²", "face": "CoSi₂(111)", "about": "Part of a network of reactions for the thermal atomic layer deposition of CoSi2 on itself. The slab was cut from the crystal at rev-vdW-DF2's lattice (a = 5.349 Å), and is 10.7 Å thick, with its lowest 50% of atoms held and Si outermost. In rev-vdW-DF2 it had the lowest surface energy of 18 endings of 9 low-index faces that aren't polar, each in its smallest cell, at chemical potentials midway between those of the film's equilibria with its two neighbouring solids. In rev-vdW-DF2's tests of this slab with Cl, CO and an adatom, a finer k-mesh than the energies' moved an energy of adsorption by up to 0.02 eV (1.6%), a wider cell (where the site was the same) by 0.01 eV (1.2%), and more held layers by 0.09 eV (7.5%), where the percentages are of those energies' mean size.", "method": "Plane-wave PAW DFT in our DFT code. rev-vdW-DF2 made the structures and vibrations, from starts that learned potentials proposed, and r²SCAN+rVV10, optB88-vdW and RPBE are single points on those structures. optB88-vdW is close kin to rev-vdW-DF2, so their agreement shows little. RPBE has no dispersion, so it binds large fragments too weakly, to the slab and to each other. A star marks what is adsorbed. Energies are electronic, with no zero-point energy unless they say so. PET-MAD ran with D3 dispersion. The slab is Co48Si96, with its lowest 72 atoms held, in a cell of 1.49 nm² by 30 Å, with a dipole correction. Its k-mesh is 2×2 shifted for structures and 3×3 shifted for energies, which are extrapolated from a Gaussian smearing of 0.2 eV. Each energy had a search for lower electronic states. rev-vdW-DF2's also tested for a magnet, and the other methods have spin only where it found one. In a bond or a structure the slab's atoms are marked (s) and the layer's (l), and z is from the slab's highest atom under the layer alone. Atoms count as bonded within 1.22 times the sum of their covalent radii plus 0.1 Å, and hollows of different stacking aren't told apart. Wavenumbers are with the slab held still, so by the reduced mass the stretch of a bond to one of its atoms is too low, by up to about half where that atom is much the lighter. The layer is held still too, so the stretch of a heavy atom's bond to one of its light atoms can be several times too low. The layer's copies are spectators, and whatever the equation names is added to them. Every structure has that same count, which stay whole on the slab but are arranged anew, and its energy is taken against the layer alone, as its own search arranged it, which needn't be the lowest way. What is added can squeeze the spectators into the rest of a small cell, which can cost more than on a wide face at this coverage. Only a metal atom that is added, bare or in a complex, may bond to spectators, and not if one of its ligands is their like. Any other bond to one counts as another species, and so as another step. Whether such a layer would form, or last at a process's temperature, isn't tested here. Each reactant and product is at its lowest found, in a cell of its own with the whole layer. But Co(CH2CHCH2)(CO)3* was sought by landing the free molecule, so a lower form may lie behind a barrier. A path may pass through such a form, and the values still count from the given one.", "the_layer_alone_in_rev-vdW-DF2": {"copies_by_their_bonds": {"I to 1 Co and 1 Si": 3, "I to 1 Si": 3, "I to 1 Co and 2 Si": 3}}, "search": "The learned potential PET-MAD began 18 scans and 40 guesses with the bonds half made, tried tops in 112 further arrangements of the spectators, and refined the lowest. Another search began from a low pose of Co(CH2CHCH2)(CO)3* that DFT had relaxed. DFT tried only the lowest few paths, and a lower one may exist. Moves between sites, of the spectators too, are taken to be faster than the step.", "known_errors": ["Against 15 barriers of small molecules on Ru, Rh, Ir and NiAl, derived from measurements (three are those of functionals that match molecular beams, one of them RPBE), the mean absolute error was 0.41 eV (46% of the mean size) in rev-vdW-DF2, 0.50 (55%) in r²SCAN+rVV10, 0.35 (39%) in optB88-vdW and 0.16 (18%) in RPBE. On average rev-vdW-DF2 put the 7 from the gas 0.56 eV (77%) too low, the 5 splittings on the surface 0.29 eV (31%) too low and the 3 recombinations 0.28 eV (22%) too high. In rev-vdW-DF2, 29 differences between them of over 0.2 eV (0.87 on average) were 58% off, and 86% had the right sign. So rev-vdW-DF2 missed our pass mark (0.2 eV and 25%, with differences under 50% off and 85% right in sign). RPBE met it. Trends between faces are barely tested. No measured case had a halogen, a precursor or a large ligand, or was on Mo or a silicide.", "In all 26 whole reactions that were checked against tabulated enthalpies (of metal halides, carbonyls and RuO₄), all four methods put the way from the gaseous precursor to the film too far uphill, by a mean 1.6 to 1.9 eV a molecule (47% to 57% of the mean size). Their spread doesn't show this error, and how it's shared among the steps is unknown.", "That check is of clean faces. Among spectators only two values were checked, water's binding among O on Ru and CO's barrier to burning among O on Rh (with 0.44 of a layer, against the measured 0.5), and the mean absolute error was 0.18 eV (20% of the mean size) in rev-vdW-DF2, 0.33 (37%) in r²SCAN+rVV10, 0.18 (21%) in optB88-vdW and 0.27 (30%) in RPBE. These are too few for a pass.", "A lower arrangement may exist. A fragment that is no step's reactant has seldom had such a start.", "Of 161 random states and tops on covered faces, a search twice as long from another seed found one lower by over 0.1 eV for 29 (18%), by 1.12 eV at most, and only a higher one for 25. It found one for 1 of the 2 that had none.", "In 14 random cases with no spin in the narrower cells, VASP's r²SCAN+rVV10 gave the saddles' heights over their two ends within 0.008 eV of this program's on average (1.0% of their mean size), and 0.04 eV at worst."], "outcome": "In DFT a rough band between a minimum of the reactants and one of the products showed no saddle above both, so the top is the highest minimum on it.", "top_above_the_reactants_eV": {"covered": {"r²SCAN+rVV10": 0.3, "optB88-vdW": 1.16, "RPBE": 1.92}, "clean": {"rev-vdW-DF2": 0.27, "r²SCAN+rVV10": 0.1, "RPBE": 0.84}}, "top_above_the_free_molecule_eV": {"covered": {"r²SCAN+rVV10": -0.21, "optB88-vdW": 0.56, "RPBE": 2.1, "signs": "differ"}, "clean": {"rev-vdW-DF2": -0.29, "r²SCAN+rVV10": -0.52, "optB88-vdW": -0.26, "RPBE": 1.13}}, "rise_of_the_top_from_the_clean_face_eV": {"r²SCAN+rVV10": 0.32, "optB88-vdW": 0.82, "RPBE": 0.97, "signs": "agree"}, "rates": {"about": "By transition-state theory, at kT/h over the highest in free energy of the top and the two sides, with no tunnelling, diffusion or count of equivalent paths. Where two fragments meet, a constant is per site, and is to be multiplied by both coverages. The adsorbate's atoms vibrate harmonically on a rigid slab, with imaginary modes and those under 50 cm⁻¹ raised to that, which understates the entropy of what is loosely bound. They leave out the layer's own vibrations and the entropy of its arrangements. The products apart have no energy here, so no rise to them is counted.", "°C": [200, 300, 400], "forward": {"rev-vdW-DF2_zero_point_change_to_the_top_eV": -0.02, "rev-vdW-DF2_prefactor_over_the_top_at_300_°C_per_s": "2.8e+12", "log10_rate_constant_per_s": {"rev-vdW-DF2": [3.3, 5.0, 6.1], "r²SCAN+rVV10": [9.3, 9.9, 10.4], "optB88-vdW": [0.2, 2.4, 4.0], "RPBE": [-7.9, -4.3, -1.8], "range": [17.2, 14.2, 12.2], "range_without_RPBE": [9.1, 7.5, 6.4]}}, "from_the_gas": {"about": "Of an ideal gas that is trapped at every collision, and then either leaves or takes this step, on 15 sites a nm². It assumes a free way to where the path begins, which may be a ready hole in the layer, so the real chance may be orders of magnitude lower.", "collisions_per_site_and_s_at_10_Pa": [6000.0, 5400.0, 5000.0], "log10_chance_per_collision_if_the_way_in_is_free": {"rev-vdW-DF2": [-9.8, -8.8, -8.0], "r²SCAN+rVV10": [-3.1, -3.2, -3.3], "optB88-vdW": [-11.3, -10.0, -9.0], "RPBE": [-27.7, -23.5, -20.6], "range": [24.6, 20.3, 17.3], "range_without_RPBE": [8.2, 6.8, 5.7]}}}, "in_rev-vdW-DF2": {"apart": {"Co(CH2CHCH2)(CO)3*": "it lies clear of the slab"}, "along_the_path": {"before": {"eV_against_the_top_on_the_structures_mesh": 0.0, "parting_Co1–O11_Å": 2.37, "bonded": "C to 1 Co"}, "top": {"eV_against_the_top_on_the_structures_mesh": 0.0, "parting_Co1–O11_Å": 2.37, "bonded": "C to 1 Co"}, "after": {"eV_against_the_top_on_the_structures_mesh": -0.22, "parting_Co1–O11_Å": 4.3, "bonded": "C to 1 Co; Co to a spectator's I"}}, "at_the_top": {"bonds_to_the_slab_Å": {"C10–Co(s)": [1.74]}, "own_bonds_Å": {"Co1–C2": 2.06, "Co1–C5": 2.01, "C2–C5": 1.41, "Co1–C7": 2.06, "C5–C7": 1.41, "C10–O11": 1.17, "Co1–C12": 1.75, "C12–O13": 1.16, "Co1–C14": 1.74, "C14–O15": 1.16}, "bader_charge_e": -0.42, "bader_charges_e": {"Co1": 0.68, "C2": -0.14, "C5": -0.06, "C7": -0.15, "C10": 0.75, "O11": -1.17, "C12": 0.89, "O13": -1.14, "C14": 0.88, "O15": -1.14}, "work_function_eV": {"the_layer_alone": 4.74, "with_it": 4.41}, "wavenumbers_cm-1": "22 28 35 39 55 63 90 100 106 115 147 150 356 365 405 411 426 428 454 468 488 512 556 557 595 725 774 892 903 911 952 1010 1194 1218 1378 1456 1485 1870 1945 1996 3016 3021 3059 3119 3121", "to_the_nearest_spectators_Å": ["H8–I(l) 3.18", "H8–I(l) 3.26", "C10–I(l) 3.52"], "structure_Å": "Co1 0.00 0.00 4.82; C2 -1.83 0.59 5.54; H3 -1.95 1.49 6.15; H4 -2.43 0.57 4.62; C5 -1.39 -0.62 6.12; H6 -1.08 -0.65 7.17; C7 -1.10 -1.69 5.25; H8 -1.67 -1.82 4.33; H9 -0.63 -2.59 5.64; C10 -0.83 0.15 1.42; O11 -0.80 0.03 2.59; C12 1.48 -0.91 4.62; O13 2.46 -1.53 4.56; C14 0.68 1.58 5.08; O15 1.13 2.61 5.36; Co(s) -0.92 0.36 -0.30; I(l) -3.85 -2.09 2.03; I(l) -0.31 -3.69 2.04; I(l) -0.69 3.62 2.06"}}, "notes": ["The two faces' tops are bound in unlike ways, so their difference includes a change of path.", "In RPBE the reactant lies above the free molecule at this structure, so barriers and rates from that state mean little there."], "run_times": ["a search for a fragment's layers with the learned potential PET-MAD (158 atoms): 3,680 s on 16 vCPUs (AMD EPYC).", "anneals by molecular dynamics, and relaxations with a learned potential, and not DFT (153 atoms): 101 s on one shared H100.", "relaxations with a learned potential, and not DFT (153 atoms): 2 s on one shared H100.", "rev-vdW-DF2 relaxation of a slab in our DFT code, 5 runs (153 atoms): 111 to 397 s each on 16 vCPUs (AMD EPYC, Intel Xeon).", "rev-vdW-DF2 single point on a slab in our DFT code, with a search for lower electronic states, 4 runs (153 to 168 atoms): 87 to 1,622 s each on 16 vCPUs (AMD EPYC, Intel Xeon).", "a search for a fragment's poses with the learned potential PET-MAD (159 atoms): 2,189 s on 16 vCPUs (AMD EPYC).", "a search for a step's saddles with the learned potential PET-MAD, 3 runs (159 to 168 atoms): 3,813 to 4,574 s each on 16 vCPUs (AMD EPYC).", "a search for a fragment's poses among spectators with the learned potential PET-MAD (168 atoms): 2,351 s on 16 vCPUs (Intel Xeon).", "rev-vdW-DF2 search for a saddle and its ends in our DFT code, with the learned potential PET-MAD choosing the steps, 2 runs (168 atoms): 3,043 to 5,101 s each on 16 vCPUs (AMD EPYC, Intel Xeon).", "r²SCAN+rVV10 single point on a slab in our DFT code, with a search for lower electronic states, 2 runs (153 to 168 atoms): 370 to 1,081 s each on 16 vCPUs (AMD EPYC, Intel Xeon).", "optB88-vdW single point on a slab in our DFT code, with a search for lower electronic states, 2 runs (153 to 168 atoms): 228 to 306 s each on 16 vCPUs (Intel Xeon).", "RPBE single point on a slab in our DFT code, with a search for lower electronic states, 2 runs (153 to 168 atoms): 118 to 119 s each on 16 vCPUs (AMD EPYC, Intel Xeon).", "rev-vdW-DF2 force constants of an adsorbate by finite differences in our DFT code, 3 runs (168 atoms): 1,112 to 1,396 s each on 16 vCPUs (AMD EPYC, Intel Xeon)."]}